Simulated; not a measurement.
{"reaction": "[MoO(OH)₂(H₂O)₃]⁺ + e⁻ ⇌ [Mo(OH)₄(H₂O)₂]", "what": "Reduction of Mo(V) with only water's ligands, at a net charge of +1, to Mo(IV), with no proton", "about": "An equilibrium in water at 25 °C and infinite dilution, of the sort that decides what wet etches, cleans and polishes dissolve and keep in solution. A complex here has one central atom, and is given in its lowest form found, with whatever number of bound waters that has. Ions and ligands are crossed to fill series, so many of these species would really precipitate, polymerise or react further, or form too slowly to be seen, and none of that is considered.", "series": ["Reduction of M(V) with only water's ligands, at a net charge of +1, to M(IV), with no proton", "Reduction of Mo(V) with only water's ligands, at a net charge of q, to Mo(IV), with no proton"], "method": {"solvent": "There are two models of the water, both inside a continuum. The fuller one gives each solute 12 explicit outer waters, beyond any that are bound to its centre. The other has no outer waters. The continuum has no hydrogen bonds, and hydrates small or highly charged ions too weakly, so without outer waters a reaction that neutralises charge is often too favourable by many powers of ten.", "structures": "The learned potential OrbMol-v2, with a cheap continuum and corrections from DFT, searched the number of bound waters, the donors, the protons' places, the shape and the conformation. The lowest forms were then relaxed in B3LYP-D4 by PySCF, in C-PCM water with SMD's radii, with def2-SVP on H to F, def2-TZVP on heavier atoms (less the main groups' f functions), and diffuse functions on N, chalcogens and halogens. They were ranked by their free energy in ωB97M-V, the main method, less 8 kJ/mol for each bound water, which is our estimate of its gain from outer waters. The lowest was given outer waters, as were any close second and any likely form with one or two more bound waters, which may last only among outer ones. The lowest of those was then taken, by that method and the potential's vibrations, or by DFT's own where those were in doubt. It's used in every method. The model with no outer waters uses the form from which that cluster was begun, which needn't be its own lowest. Except under its clusters, a species is described below as it is with no outer waters.", "outer_waters": "The learned potential searched about 250 arrangements of the outer waters on that form, and B3LYP-D4 relaxed the whole of the likeliest cluster in which the solute keeps its protons and ligands. Its vibrations are from one-sided differences of DFT's forces, less the potential's estimate of their anharmonic error. A solute X has the chemical potential of X(H₂O)₁₂, less that of (H₂O)₁₂ at a twelfth of the liquid's concentration. One minimum so stands for the liquid's many arrangements. Bound waters may come off as it relaxes, which leaves more than 12 outer ones, and those further ones are subtracted at water's own chemical potential. The solute's conformation isn't searched again among the waters, so it may keep an inner hydrogen bond that they would really open. A free ligand, or an ion with only water's ligands, usually has the mean of two or three independent searches. Any CCSD(T) value with outer waters is ωB97M-V's, plus what CCSD(T) changes in the reaction without them, in which each proton is for this counted as H₃O⁺ less H₂O. There is none if a species has another form among the waters.", "free_energies": "All methods share the terms for nuclear motion: a rigid rotor with B3LYP-D4's unscaled harmonic vibrations, from differences of its forces, with Grimme's free-rotor entropy for modes under about 100 cm⁻¹. Small imaginary wavenumbers, which waters' nearly free turns often give, count as real. The terms include the spin's multiplicity and the symmetry number, which for a complex and its clusters is that of its donors on the nearest ideal polyhedron, halved if it's chiral and its ligand isn't. A linear complex has the whole molecule's, if that is larger. Other forms, conformers and orbital degeneracy aren't counted. Solutes are at 1 mol/L, and water is the pure liquid.", "stand_ins": "So it searched again, with a closed-shell element standing in for the centre, for the outer waters of [MoO(OH)₂(H₂O)₃]⁺, and for the outer waters of [Mo(OH)₄(H₂O)₂]. DFT relaxed both results with the real element, and the second was taken if it was clearly lower or a new form.", "energies": "Final energies are single points by PySCF, in the def2-TZVPD basis with density fitting, in SMD's continuum of water at 25 °C, with SMD18's radii for Br and I and at least 2 Å for each metal. Elements past Kr have def2's scalar-relativistic core potentials, and there is no other relativity, no spin–orbit coupling and no counterpoise correction. The second continuum is C-PCM, with 1.2 times the van der Waals radii (1.32 Å for H, and at least 2.4 Å for metals) and no surface tensions. The values in a vacuum are on the same structures. There most ions with two or more negative charges don't bind their last electrons, which only the basis holds in. Open shells are unrestricted. Several fillings of the centre's open shell were tried where its levels lie close.", "water": "With outer waters, a water molecule's chemical potential is the step from (H₂O)₁₂ to (H₂O)₁₃, by the means of about 16 searches of each. Without them, it's that of one molecule in the continuum, at 55.34 mol/L.", "protons": "With outer waters, the proton's chemical potential is calculated, as the step from (H₂O)₁₂ to H⁺(H₂O)₁₂. Without them it isn't calculated: its hydration free energy is −1112.5 kJ/mol, which Tissandier and colleagues derived from measurements (as given by Kelly, Cramer and Truhlar, J. Phys. Chem. B 111, 408).", "electrons": "The electron is at the standard hydrogen electrode, with H₂ gas at 1 bar calculated in the same method.", "properties": "Charges, spins and Wiberg's bond orders are of ωB97M-V's orbitals in SMD, in intrinsic atomic orbitals that are built on the free atoms' Hartree–Fock orbitals. The frontier levels are that calculation's too, where the lowest empty one is often a diffuse state, and the dipole is about the centre of mass.", "tests": "Of 464 species that were searched again with twice the starts, 13 came out over 14 kJ/mol lower with outer waters, which is 2.5 powers of ten in a constant, and 13 as much higher. The largest fall was 25 kJ/mol. Of 925 searches of outer waters on ions that had several, 1 ended over 25 kJ/mol above their middle one, or the lower of two. Such a stray is left out, but wouldn't be noticed in a complex with a ligand, which nearly always has only one. In 189 reactions with no outer waters, ωB97M-V/def2-QZVPPD was 2.9 kJ/mol from the main method on average (4.2% of their free energies' mean size). In 189 reactions with no outer waters, ωB97M-V by Psi4 was 0.9 kJ/mol from the main method on average (1.3% of their free energies' mean size).", "runs": "The runs below include those on rival forms, whose warnings needn't apply to the forms that are used."}, "results": [{"model": "with 12 outer waters", "equation": "[MoO(OH)₂(H₂O)₃]⁺ + e⁻ ⇌ [Mo(OH)₄(H₂O)₂]", "known_error": "Against 76 potentials that were measured, or follow from measured constants, ωB97M-V's values with 12 outer waters were 0.20 V off on average (34% of their mean size), with a mean error of +0.12. The other methods' average misses were: PBE0-D3(BJ) 0.19, r²SCAN-D4 0.31, CCSD(T) 0.08 (on 12). Between like-charged cases that differ only in the ion or the ligand, the 104 changes were off by 35% of their measured mean size, and 96% of the 83 of 0.2 V or more had the right sign. Within one oxidation state, the 46 changes were off by 14% of their measured mean size, and 100% of the 35 of 0.2 V or more had the right sign. The check of ωB97M-V, whose marks were 0.3 V, 50% and 85%, was passed. For the 4 with this case's charges, the mean error was +0.19. For the 47 with only water's ligands, the mean error was +0.14, with a standard deviation of 0.27. Too few have this ion to give an error for those.", "scatter": "Independent searches of one solute's outer waters scatter by about 6 kJ/mol, which here is a standard deviation of about 0.05 in the value.", "standard potential against the hydrogen electrode, in V": {"ωB97M-V": -0.33, "PBE0-D3(BJ)": -0.38, "r²SCAN-D4": -0.6}, "agreement": "The 3 methods agree in sign, and span 0.27, or 82% of ωB97M-V's value. They share the structures and the model of the water, whose errors aren't in that spread."}, {"model": "with no outer waters", "equation": "[MoO(OH)₂(H₂O)₃]⁺ + e⁻ ⇌ [Mo(OH)₄(H₂O)₂]", "known_error": "Against 76 potentials that were measured, or follow from measured constants, ωB97M-V's values with no outer waters were 0.47 V off on average (83% of their mean size), with a mean error of +0.43. The other methods' average misses were: PBE0-D3(BJ) 0.36, r²SCAN-D4 0.27, LC-ωPBE-D3(BJ) 0.44, CCSD(T) 0.29 (on 12). Between like-charged cases that differ only in the ion or the ligand, the 104 changes were off by 29% of their measured mean size, and 99% of the 83 of 0.2 V or more had the right sign. Within one oxidation state, the 46 changes were off by 18% of their measured mean size, and 100% of the 35 of 0.2 V or more had the right sign. The check of ωB97M-V, whose marks were 0.3 V, 50% and 85%, was missed. For the 4 with this case's charges, the mean error was +0.48. For the 47 with only water's ligands, the mean error was +0.43, with a standard deviation of 0.37. Too few have this ion to give an error for those.", "standard potential against the hydrogen electrode, in V": {"ωB97M-V": -0.19, "PBE0-D3(BJ)": -0.42, "r²SCAN-D4": -0.62, "LC-ωPBE-D3(BJ)": -0.3}, "agreement": "The 4 methods agree in sign, and span 0.43, or 226% of ωB97M-V's value. They share the structures and the model of the water, whose errors aren't in that spread.", "in_another_continuum": {"ωB97M-V in C-PCM": -0.05}}], "free_energy's_parts_kJ_per_mol, with H₂ as the reductant": {"ωB97M-V energy in a vacuum": 943.5, "ωB97M-V SMD solvation": 212.6, "the protons' cited hydration": -1112.5, "B3LYP-D4 nuclear motion, with spin and symmetry": -25.1, "total with no outer waters": 18.4, "ωB97M-V change to the model with outer waters": 13.7, "total with 12 outer waters": 32.1}, "species": [{"species": "[MoO(OH)₂(H₂O)₃]⁺", "spin": "doublet", "spins_tried": ["doublet"], "ωB97M-V_⟨S²⟩": 0.756, "coordination_number": 6, "shape": "distorted octahedral", "opposite_each_other": ["H₂O and O", "H₂O and OH", "H₂O and OH"], "bonds_to_the_centre": [{"donor": "O", "B3LYP-D4_lengths_Å": [1.681], "ωB97M-V_bond_orders": [1.91]}, {"donor": "OH", "B3LYP-D4_lengths_Å": [1.911, 1.912], "ωB97M-V_bond_orders": [0.82, 0.82]}, {"donor": "H₂O", "B3LYP-D4_lengths_Å": [2.181, 2.231, 2.312], "ωB97M-V_bond_orders": [0.3, 0.27, 0.21]}], "ωB97M-V_charges_e": {"Mo": 1.82, "H₂O, on average": 0.18, "OH, on average": -0.41, "O": -0.54}, "ωB97M-V_spin_on_the_centre": 0.99, "most_positive_proton": {"on": "O", "ωB97M-V_charge_e": 0.45, "B3LYP-D4_bond_length_Å": 0.974}, "ωB97M-V_levels_eV": {"highest filled": -9.475, "lowest empty": -0.379}, "ωB97M-V_dipole_D": 12.99, "ωB97M-V_SMD_solvation_energy_kJ_per_mol": -407.6, "B3LYP-D4_zero_point_energy_kJ_per_mol": 273.8, "symmetry_number": 1, "searched": {"relaxations by the learned potential": 264, "constitutions ranked by DFT": 14, "forms that DFT began to relax": 7}, "other_forms": [{"form": "[MoO(OH)₂(H₂O)₂]⁺", "spin": "doublet", "shape": "square pyramidal", "donors": {"H₂O": 2, "OH": 2, "O": 1}, "free_energy_above_it_with_no_outer_waters_kJ_per_mol": {"ωB97M-V": 10.9, "PBE0-D3(BJ)": 6.5, "r²SCAN-D4": 13.0, "LC-ωPBE-D3(BJ)": 7.2}}], "B3LYP-D4_harmonic_wavenumbers_cm⁻¹": "77 106 132 140 147 157 175 202 204 258 262 274 289 293 332 342 350 374 441 456 596 608 640 678 680 737 986 998 1571 1587 1592 3715 3734 3740 3745 3746 3789 3809 3818", "B3LYP-D4_atoms_Å": "Mo 0.000 0.000 0.000; O 0.783 -1.967 0.930; O -1.728 -0.364 0.731; O -0.270 -1.124 -1.523; O 0.497 0.562 2.048; O -0.077 1.577 -0.577; O 2.162 0.011 -0.553; H 1.053 -2.662 0.306; H 1.468 -1.936 1.618; H -2.401 -0.790 0.174; H -1.159 -1.473 -1.705; H -0.054 0.198 2.763; H 1.423 0.486 2.341; H 2.714 -0.733 -0.258; H 2.655 0.822 -0.343", "its_clusters_with_outer_waters": [{"hydrogen_bonds_given_to_the_outer_waters": 7, "hydrogen_bonds_taken_from_them": 3, "ωB97M-V_charge_on_them_e": 0.39, "B3LYP-D4_bonds_to_the_centre_Å": {"O": [1.681], "OH": [1.918, 1.975], "H₂O": [2.094, 2.156, 2.377]}, "ωB97M-V_chemical_potential_less_that_with_no_outer_waters_kJ_per_mol": -31.2}, {"hydrogen_bonds_given_to_the_outer_waters": 8, "hydrogen_bonds_taken_from_them": 3, "ωB97M-V_charge_on_them_e": 0.46, "B3LYP-D4_bonds_to_the_centre_Å": {"O": [1.685], "OH": [1.941, 1.942], "H₂O": [2.113, 2.123, 2.384]}, "ωB97M-V_chemical_potential_less_that_with_no_outer_waters_kJ_per_mol": -34.9}, {"hydrogen_bonds_given_to_the_outer_waters": 7, "hydrogen_bonds_taken_from_them": 3, "ωB97M-V_charge_on_them_e": 0.42, "B3LYP-D4_bonds_to_the_centre_Å": {"O": [1.683], "OH": [1.939, 1.94], "H₂O": [2.131, 2.139, 2.387]}, "ωB97M-V_chemical_potential_less_that_with_no_outer_waters_kJ_per_mol": -22.7}], "the_first_cluster's_B3LYP-D4_atoms_Å": "Mo 0.000 0.000 0.000; O 0.664 -2.168 0.713; O -1.832 -0.504 0.265; O 0.023 -1.004 -1.701; O 0.016 0.190 2.085; O -0.063 1.610 -0.482; O 2.152 0.116 0.043; H 1.051 -2.659 -0.033; H 1.346 -2.235 1.433; H -2.217 -1.139 -0.375; H -0.764 -1.577 -1.828; H -0.624 -0.412 2.581; H 0.895 0.190 2.586; H 2.748 -0.682 0.009; H 2.588 0.839 -0.510; O 2.854 1.119 -3.912; H 1.878 0.969 -3.949; H 3.243 0.215 -3.908; O 2.244 0.084 3.442; H 2.898 0.744 3.161; H 2.588 -0.783 3.115; O 0.132 0.671 -3.868; H -0.172 0.157 -4.631; H 0.059 0.053 -3.098; O 5.766 -0.921 -1.703; H 5.225 -1.111 -2.507; H 6.576 -1.441 -1.812; O -1.668 -1.450 3.301; H -1.766 -2.221 2.697; H -1.306 -1.818 4.123; O -1.685 -3.473 1.308; H -0.786 -3.115 1.115; H -1.542 -4.385 1.604; O -2.229 -2.740 -1.370; H -3.049 -3.035 -1.791; H -2.176 -3.209 -0.508; O 2.060 -2.702 -2.136; H 1.299 -2.065 -2.055; H 1.683 -3.534 -2.459; O 3.270 1.982 -1.402; H 4.228 2.000 -1.257; H 3.151 1.692 -2.350; O 2.805 -2.340 2.350; H 3.039 -3.149 2.830; H 3.372 -2.312 1.540; O 3.808 -1.990 -0.122; H 4.605 -1.640 -0.593; H 3.272 -2.437 -0.815; O 3.936 -1.433 -3.692; H 4.146 -1.933 -4.496; H 3.254 -1.964 -3.210"}, {"species": "[Mo(OH)₄(H₂O)₂]", "spin": "triplet", "spins_tried": ["triplet", "singlet"], "ωB97M-V_⟨S²⟩": 2.008, "coordination_number": 6, "shape": "distorted octahedral", "opposite_each_other": ["H₂O and OH", "H₂O and OH", "OH and OH"], "bonds_to_the_centre": [{"donor": "OH", "B3LYP-D4_lengths_Å": [1.922, 1.964, 1.965, 2.004], "ωB97M-V_bond_orders": [0.83, 0.73, 0.72, 0.67]}, {"donor": "H₂O", "B3LYP-D4_lengths_Å": [2.243, 2.336], "ωB97M-V_bond_orders": [0.25, 0.21]}], "ωB97M-V_charges_e": {"Mo": 1.69, "OH, on average": -0.5, "H₂O, on average": 0.15}, "ωB97M-V_spin_on_the_centre": 1.86, "most_positive_proton": {"on": "O", "ωB97M-V_charge_e": 0.439, "B3LYP-D4_bond_length_Å": 0.972}, "ωB97M-V_levels_eV": {"highest filled": -8.142, "lowest empty": 0.595}, "ωB97M-V_dipole_D": 12.81, "ωB97M-V_SMD_solvation_energy_kJ_per_mol": -195.0, "B3LYP-D4_zero_point_energy_kJ_per_mol": 265.1, "symmetry_number": 2, "searched": {"relaxations by the learned potential": 660, "constitutions ranked by DFT": 36, "forms that DFT began to relax": 19}, "other_forms": [{"form": "[Mo(OH)₄(H₂O)]", "spin": "triplet", "shape": "trigonal bipyramidal", "donors": {"OH": 4, "H₂O": 1}, "free_energy_above_it_with_no_outer_waters_kJ_per_mol": {"ωB97M-V": -6.7, "PBE0-D3(BJ)": -12.8, "r²SCAN-D4": -6.5, "LC-ωPBE-D3(BJ)": -9.7}}, {"form": "[MoO(OH)₂(H₂O)₂]", "spin": "singlet", "shape": "square pyramidal", "donors": {"H₂O": 2, "OH": 2, "O": 1}, "free_energy_above_it_with_no_outer_waters_kJ_per_mol": {"ωB97M-V": 14.5, "PBE0-D3(BJ)": 26.6, "r²SCAN-D4": 43.4, "LC-ωPBE-D3(BJ)": 31.9}}], "B3LYP-D4_harmonic_wavenumbers_cm⁻¹": "84 103 124 136 146 159 176 191 204 210 216 238 263 330 341 373 395 407 442 530 537 568 575 619 632 744 752 762 769 1553 1581 3735 3739 3747 3761 3764 3782 3807 3830", "B3LYP-D4_atoms_Å": "Mo 0.000 0.000 0.000; O -1.869 -0.022 -0.608; O -0.558 0.241 1.910; O -0.421 2.254 -0.448; O 1.720 0.852 0.416; O 0.388 -1.871 0.209; O 0.640 -0.249 -2.135; H -1.994 -0.135 -1.564; H -1.461 -0.064 2.089; H -1.096 2.422 -1.125; H 0.358 2.774 -0.704; H 2.335 0.946 -0.329; H 0.221 -2.227 1.099; H 0.783 0.571 -2.636; H 1.438 -0.786 -2.278", "forms_compared_with_outer_waters": {"about": "Each is from its own search, and as DFT left it. Their free energies are by ωB97M-V and the learned potential's vibrations, and are unsure by about 10 kJ/mol. ", "forms": [{"form": "[Mo(OH)₄(H₂O)₂]", "spin": "triplet", "shape": "octahedral", "donors": {"OH": 4, "H₂O": 2}, "free_energy_kJ_per_mol": 0}, {"form": "[Mo(OH)₄(H₂O)]", "spin": "triplet", "shape": "trigonal bipyramidal", "donors": {"OH": 4, "H₂O": 1}, "free_energy_kJ_per_mol": 23}]}, "its_clusters_with_outer_waters": [{"hydrogen_bonds_given_to_the_outer_waters": 7, "hydrogen_bonds_taken_from_them": 7, "ωB97M-V_charge_on_them_e": -0.03, "B3LYP-D4_bonds_to_the_centre_Å": {"OH": [1.901, 1.989, 1.991, 2.037], "H₂O": [2.216, 2.295]}, "ωB97M-V_chemical_potential_less_that_with_no_outer_waters_kJ_per_mol": -21.1}, {"hydrogen_bonds_given_to_the_outer_waters": 7, "hydrogen_bonds_taken_from_them": 6, "ωB97M-V_charge_on_them_e": 0.01, "B3LYP-D4_bonds_to_the_centre_Å": {"OH": [1.936, 1.955, 1.976, 2.065], "H₂O": [2.17, 2.289]}, "ωB97M-V_chemical_potential_less_that_with_no_outer_waters_kJ_per_mol": -24.9}], "the_first_cluster's_B3LYP-D4_atoms_Å": "Mo 0.000 0.000 0.000; O -1.735 -0.022 -0.974; O -0.554 -0.439 1.764; O -0.474 2.148 0.268; O 1.874 0.578 0.340; O 0.378 -1.979 -0.301; O 0.763 0.284 -2.146; H -1.897 -0.852 -1.471; H -1.042 0.245 2.295; H -1.147 2.458 -0.382; H 0.323 2.711 0.095; H 2.574 0.084 -0.128; H 0.379 -2.495 0.520; H 0.661 1.220 -2.484; H 1.734 0.095 -2.161; O -1.631 -2.672 -2.057; H -1.167 -2.436 -2.887; H -0.919 -2.580 -1.378; O -2.113 2.463 -1.918; H -2.144 1.485 -1.748; H -3.031 2.766 -1.976; O 0.435 2.811 -2.923; H 0.536 2.993 -3.887; H -0.524 2.872 -2.719; O 0.127 -1.676 -4.009; H 0.047 -1.360 -4.921; H 0.293 -0.878 -3.456; O 2.003 -2.941 -2.220; H 1.487 -2.703 -3.014; H 1.411 -2.648 -1.474; O 1.888 3.223 -0.547; H 2.118 2.294 -0.314; H 1.537 3.166 -1.462; O 3.323 -0.603 -1.850; H 3.013 -1.526 -2.046; H 4.059 -0.428 -2.455; O -0.156 3.370 3.268; H 0.652 2.849 3.034; H -0.236 4.030 2.562; O -3.631 1.002 0.784; H -2.994 0.599 0.146; H -3.995 1.767 0.314; O -2.101 1.386 3.094; H -2.663 1.444 2.289; H -1.504 2.170 3.091; O 2.073 1.844 2.737; H 2.065 1.378 1.862; H 2.879 2.381 2.730; O 0.743 3.307 -5.616; H 0.657 2.497 -6.144; H 1.626 3.644 -5.835"}], "run_times": ["a search by a learned potential (OrbMol-v2, with a cheap continuum), with single points by B3LYP-D4 in C-PCM water in PySCF, 4 runs (3 to 15 atoms): 18 to 249 s each on 8 vCPUs (AMD EPYC).", "relaxation of the likeliest forms by B3LYP-D4 in C-PCM water, in PySCF, 7 runs (15 atoms): 93 to 489 s each on 8 vCPUs (AMD EPYC, Intel Xeon).", "a search by a learned potential (OrbMol-v2, with a cheap continuum), with single points and forces by B3LYP-D4 in C-PCM water in PySCF, 4 runs (15 atoms): 194 to 299 s each on 8 vCPUs (AMD EPYC).", "relaxation of the likeliest forms by B3LYP-D4 in C-PCM water, in PySCF (3 atoms): 17 s on 4 vCPUs (AMD EPYC).", "vibrations by B3LYP-D4 in C-PCM water, in PySCF, 3 runs (2 to 12 atoms): 5 to 328 s each on 4 vCPUs (AMD EPYC, Intel Xeon).", "def2-TZVPD single points in PySCF, in four functionals in SMD water, and in ωB97M-V also in C-PCM and a vacuum, 16 runs (2 to 15 atoms): 5 to 583 s each on 4 vCPUs (AMD EPYC).", "vibrations by B3LYP-D4 in C-PCM water, in PySCF, 5 runs (12 to 15 atoms): 146 to 288 s each on 16 vCPUs (AMD EPYC, Intel Xeon).", "a search of outer waters by a learned potential (OrbMol-v2, with a cheap continuum), 9 runs (48 to 51 atoms): 441 to 1,046 s each on 32 vCPUs (AMD EPYC, Intel Xeon).", "relaxation with outer waters by B3LYP-D4 in C-PCM water, in PySCF, 16 runs (48 to 51 atoms): 707 to 2,470 s each on 16 vCPUs (AMD EPYC, Intel Xeon).", "a search of outer waters by a learned potential (OrbMol-v2, with a cheap continuum), with a closed-shell stand-in for the centre, 7 runs (48 to 51 atoms): 566 to 1,731 s each on 32 vCPUs (AMD EPYC, Intel Xeon).", "vibrations with outer waters by B3LYP-D4 in C-PCM water, in PySCF, 15 runs (51 atoms): 1,358 to 2,353 s each on 32 vCPUs (AMD EPYC, Intel Xeon).", "def2-TZVPD single points in PySCF, in three functionals in SMD water, 7 runs (48 to 51 atoms): 1,002 to 1,843 s each on 16 vCPUs (AMD EPYC, Intel Xeon).", "relaxation by B3LYP-D4 in C-PCM water, in PySCF (2 atoms): 17 s on 4 vCPUs (AMD EPYC)."]}